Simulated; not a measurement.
{"fragment": "SiF2CH3", "formula": "SiCH3F2", "face": "NbSi₂(10-12)", "about": "Part of a network of reactions for the thermal atomic layer deposition of NbSi2 on itself. The slab was cut from the crystal at rev-vdW-DF2's lattice (a = 4.810, c = 6.607 Å), and is 7.6 Å thick, with its lowest 52% of atoms held and Si outermost. In rev-vdW-DF2 it had the lowest surface energy, by only 1 to 3%, of 24 endings of 6 low-index faces that aren't polar, each in its smallest cell, at chemical potentials midway between those of the film's equilibria with its two neighbouring solids. In rev-vdW-DF2's tests of this slab with Cl, CO and an adatom, a finer k-mesh than the energies' moved an energy of adsorption by up to 0.006 eV (0.5%), a wider cell (where the site was the same) by 0.01 eV (1.0%), and more held layers by 0.03 eV (2.5%), where the percentages are of those energies' mean size.", "method": "Plane-wave PAW DFT. rev-vdW-DF2 made the structures and vibrations, from starts that learned potentials proposed, and r²SCAN+rVV10, optB88-vdW and RPBE are single points on those structures. optB88-vdW is close kin to rev-vdW-DF2, so their agreement shows little, and RPBE has no dispersion, so it binds large fragments too weakly. A star marks what is adsorbed. Each fragment is alone in its cell on a clean face, where a film that grows is crowded and rough. Energies are electronic, with no zero-point energy unless they say so. The slab is Nb27Si60, with its lowest 45 atoms held, in a cell of 1.53 nm² by 25 Å, with a dipole correction. Its k-mesh is 2×2 shifted for structures and 3×3 shifted for energies, which are extrapolated from a Gaussian smearing of 0.2 eV. Each energy had a search for lower electronic states. rev-vdW-DF2's also tested for a magnet, and the other methods have spin only where it found one. Free molecules and solids were relaxed in rev-vdW-DF2 too, in cells and meshes of their own, and each method has one cutoff for them and the slab. Atoms count as bonded within 1.22 times the sum of their covalent radii plus 0.1 Å, and hollows of different stacking aren't told apart. Wavenumbers are with the slab held still, so by the reduced mass the stretch of a bond to one of its atoms is too low, by up to about half where that atom is much the lighter.", "search": "The learned potential PET-MAD relaxed 112 starts, which were made by docking it at random sites. It then tried 64 changes to the lowest. Another learned potential relaxed 144 more starts. DFT relaxed 5 of the proposed structures.", "known_errors": ["Against 9 binding energies of H, O and small molecules on Ru, Rh and Ir, derived from measurements, the mean absolute error was 0.33 eV (29% of the mean size) in rev-vdW-DF2, 0.49 (43%) in r²SCAN+rVV10, 0.33 (29%) in optB88-vdW and 0.29 (25%) in RPBE. In rev-vdW-DF2, all of them were too strong. RPBE's error is mostly that of NH₃ and two alkanes, which it binds too weakly or not at all. In rev-vdW-DF2, 7 differences between them of over 0.2 eV (0.61 on average) were 25% off, and 100% had the right sign. So rev-vdW-DF2 missed our pass mark (0.2 eV and 25%, with differences under 50% off and 85% right in sign). Trends between faces are barely tested. No measured case had a halogen, a precursor or a large ligand, or was on Mo or a compound.", "A random 75 early fragments were searched again, about three times as hard and from another seed. In rev-vdW-DF2 that found a state over 0.1 eV lower (3% of a mean formation energy) in 6 of them, by at most 0.8 eV. The larger ones among them had had about 50 to 65 starts on PET-MAD, where later ones have 112."], "first_starts_that_became_something_else_on_PET-MAD": {"SiFCH3* + F*": 11}, "formation_energy_eV": {"reaction": "CH4(g) + SiH4(g) + 2 HF(g) → SiF2CH3* + 3.5 H2(g)", "rev-vdW-DF2": -2.96, "r²SCAN+rVV10": -3.18, "optB88-vdW": -3.11, "RPBE": -2.06, "range": "1.12 eV, 40% of their mean size (0.22 eV without RPBE)", "signs": "agree"}, "in_rev-vdW-DF2": {"bonded": "Si to 1 Si", "bonds_to_the_slab_Å": {"Si5–Si(s)": [2.37]}, "own_bonds_Å": {"C1–H2": 1.1, "C1–H3": 1.1, "C1–H4": 1.1, "C1–Si5": 1.85, "Si5–F6": 1.61, "Si5–F7": 1.62}, "bader_charge_e": -0.11, "bader_charges_e": {"C1": -0.75, "H2": 0.04, "H3": 0.03, "H4": 0.03, "Si5": 2.29, "F6": -0.86, "F7": -0.89}, "work_function_eV": {"clean": 4.98, "with_it": 4.84}, "largest_move_of_a_slab_atom_Å": 0.09, "wavenumbers_cm-1": "30 48 50 120 132 139 156 225 291 361 672 748 764 802 851 1238 1391 1400 2946 3025 3032", "poses_and_their_eV_above_it_on_the_structures_mesh": [["Si to 1 Si", 0.0], ["Si to 1 Si", 0.02]], "structure_Å": "C1 0.00 0.00 3.05; H2 -0.39 -0.30 4.04; H3 0.43 1.01 3.13; H4 0.80 -0.69 2.76; Si5 -1.38 -0.02 1.81; F6 -2.53 1.00 2.32; F7 -2.10 -1.48 1.86; Si(s) -0.77 0.59 -0.39"}, "run_times": ["a search for a fragment's poses with the learned potential PET-MAD (94 atoms): 488 s on 16 vCPUs (AMD EPYC).", "relaxations with a learned potential, and not DFT (94 atoms): 19 s on one shared H100.", "rev-vdW-DF2 relaxation of a slab, 6 runs (87 to 94 atoms): 33 to 353 s each on 16 vCPUs (AMD EPYC, Intel Xeon).", "rev-vdW-DF2 single point on a slab, with a search for lower electronic states, 3 runs (87 to 94 atoms): 16 to 374 s each on 16 vCPUs (AMD EPYC, Intel Xeon).", "r²SCAN+rVV10 single point on a slab, with a search for lower electronic states, 2 runs (87 to 94 atoms): 89 to 130 s each on 16 vCPUs (AMD EPYC).", "optB88-vdW single point on a slab, with a search for lower electronic states, 2 runs (87 to 94 atoms): 48 to 465 s each on 16 vCPUs (AMD EPYC, Intel Xeon).", "RPBE single point on a slab, with a search for lower electronic states, 2 runs (87 to 94 atoms): 24 to 36 s each on 16 vCPUs (AMD EPYC).", "rev-vdW-DF2 force constants of an adsorbate by finite differences in the DFT code, 2 runs (94 atoms): 473 to 844 s each on 16 vCPUs (AMD EPYC, Intel Xeon)."]}